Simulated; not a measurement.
{"formula": "Ca3Mo2Si3O12", "space_group": "Ia-3d", "property": "refractive index and optical absorption", "method": {"name": "r²SCAN+U by independent particles, moved to HSE06's gap, without excitons, local fields, phonons or spin–orbit coupling", "program": "dft", "known_error": "We have no test on magnets, and in our tests on 54 other crystals with direct gaps over 1.2 eV, it missed the refractive index measured below the gap by 3% on average."}, "notes": ["In a magnet one shift for all transitions is crude, and those within an ion's own shell, which colour many such crystals, are missing.", "The onsets share the error of HSE06's gap. In our one test on a magnet of a 4d or 5d metal HSE06's gap was about 2 eV wider than the measured one, and in 44 magnetic insulators of 3d metals it missed by 0.7 eV on average.", "The remaining notes are on the crystal's structure and ground state.", "The gap in r²SCAN+U may be too narrow, but a U on Mo or W can also open a gap in a crystal that is really a metal.", "r²SCAN+U can choose the wrong magnetic order, or give one to a crystal that really has none."], "caution": "Some of these results are doubtful; see the notes after them.", "values": {"refractive_index_at_long_wavelengths": 1.89, "electronic_permittivity": 3.57, "refractive_index_at_589_nm": 1.92, "abbe_number": 38, "onset_of_direct_absorption_at_1_per_μm_eV": 3.93, "onset_above_band_gap_eV": 0.54, "onset_of_direct_absorption_at_10_per_μm_eV": 6.28, "direct_absorption_at_589_nm_per_μm": 0, "efficiency_of_an_ideal_solar_cell_0.5_μm_thick_by_direct_absorption_percent": 0.2}, "structure": {"cell": {"a": 12.285}, "sites": [["Ca", "24c", 0.125, 0, 0.25], ["Mo", "16a", 0, 0, 0], ["Si", "24d", 0.375, 0, 0.25], ["O", "96h", 0.0409, 0.0518, 0.6599]], "relaxed_in": "r²SCAN+U (U = 2.7 eV on Mo)", "starting_structure": "a calculated one from the Alexandria database"}, "ground_state": {"method": "r²SCAN+U", "program": "dft", "energy_above_hull_meV_per_atom": 0, "magnetic_order": "antiferromagnetic"}, "notes_on_the_results": {"notes": ["Every transition is moved down by 0.13 eV, which makes the least direct gap 3.44 eV, as in HSE06. The band gap in HSE06 is 3.40 eV, and without phonons nothing is absorbed between the two.", "The transition across r²SCAN+U's least direct gap, at Γ, is forbidden or nearly so: its Kane energy 2|p|²/m is under 0.01 eV. The first transition at that point whose mean Kane energy is 1 eV or more lies 2.48 eV higher.", "Direct absorption that is under 1 per μm, but can still matter in a thick piece, begins at the least direct gap of 3.44 eV.", "Up to 10 eV, the mean ε₂, smoothed, has peaks of 0.33 at 4.5 eV, 0.47 at 5.0 eV and 3.9 at 7.7 eV.", "HSE06 can hold up moments and open a false gap in a compound of a 4d or 5d metal that is really a metal, as many ruthenates and molybdates are."]}, "run_times": {"this_property": ["HSE06 single point, 2 runs (80 atoms, 2×2×2 k-mesh, spin-polarised): 5.3 to 8.4 min each on 32 vCPUs.", "PBEsol+U single point (80 atoms, 2×2×2 k-mesh, spin-polarised): 47 s on 4 vCPUs (AMD EPYC).", "r²SCAN+U single point with independent-particle optics, 2 runs (80 atoms, 4×4×4 k-mesh, spin-polarised): 92 s (1 k-point for the optics, 227 empty bands) and 58 min (311 empty bands) on 16 vCPUs (AMD EPYC).", "Together these used 23 vCPU-hours."]}}